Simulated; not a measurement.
{"formula": "U(PO4)Cl", "space_group": "Cmcm", "property": "a calculation that gave no result", "of": {"calculation": "the phonons' Boltzmann equation", "settings": {"functional": "r2SCAN+U", "temperature": 300, "grain": 100}}, "method": {"name": "the phonons' Boltzmann equation, for the crystal as relaxed in r²SCAN+U (U = 1 eV on uranium)", "program": "dft"}, "notes": ["The remaining notes are on the crystal's structure and ground state.", "The ground state's moments on uranium are the spins alone, without the orbital moments that spin–orbit coupling brings. The real moments on uranium, and their order, may be quite different, or they may vanish.", "An order of f orbitals can distort a crystal far more here than it really does.", "In our tests on UO₂, CeO₂ and CeF₃, the gap in r²SCAN+U was about 1 to 3 eV too narrow (against the measured gaps in Chen and Kaltsoyannis, J. Phys. Chem. C 126, 11426, 2022; Lukens et al., Chemical Science, 2023; and Itoh et al., Journal of Luminescence, 2009).", "With spin–orbit coupling a gap in r²SCAN+U is usually too narrow, so it needn't be nearer the real one than the gap without.", "r²SCAN+U can choose the wrong magnetic order, or give one to a crystal that really has none."], "caution": "The crystal's structure or ground state is in some doubt; see the notes after the results.", "structure": {"cell": {"a": 5.257, "b": 11.809, "c": 7.02}, "sites": [["U", "4c", 0, 0.0933, 0.25], ["P", "4c", 0, 0.8127, 0.25], ["O", "8f", 0, 0.1046, 0.5775], ["O", "8g", 0.2381, 0.7402, 0.25], ["Cl", "4c", 0, 0.5059, 0.25]], "relaxed_in": "r²SCAN+U (U = 1 eV on uranium)", "starting_structure": "a calculated one from the Open Quantum Materials Database"}, "ground_state": {"method": "r²SCAN+U", "program": "dft", "energy_above_hull_meV_per_atom": 0, "magnetic_order": "ferromagnetic", "kind_of_order_is_decided_in_this_method": false}, "notes_on_the_results": {"notes": ["It was stopped before it finished.", "The remaining notes are on the crystal's structure and ground state.", "The magnetic order is undecided, since the lowest states are too close to rank with confidence.", "The gap depends on the order: in r²SCAN+U and on the same k-points, another state, with opposed spins and no net moment, has a gap that is 0.14 eV wider.", "An order of the f orbitals strains the crystal by up to 1.1% and shifts atoms by up to 0.06 Å, which is averaged out in the structure that is given."]}, "run_times": {"this_calculation": ["PBEsol+U single point, 4 runs (14 atoms, spin-polarised): from 10 s (24 k-points, light settings) to 38 s (45 k-points) on 4 vCPUs, summing to 1.9 min.", "Drawing of randomly displaced supercells: 2 s on 4 vCPUs (AMD EPYC).", "PBEsol+U search for the lowest filling of the orbitals, 2 runs (14 atoms, 12 k-points, spin-polarised, light settings): 29 s to 3.0 min each on 4 vCPUs.", "r²SCAN+U single point, 76 runs (spin-polarised): from 6.6 min (42 atoms, 12 k-points) to 47 min (70 atoms, 9 k-points) on 16 vCPUs, summing to 25 h.", "r²SCAN+U single point, 26 runs (70 atoms, spin-polarised): from 11 min to 32 min (both of those: 2×2×2 k-mesh) on 32 vCPUs (AMD EPYC), summing to 9.6 h.", "PBEsol+U relaxation, 2 runs (14 atoms, spin-polarised): 2.9 min (192 k-points, 2 steps) and 4.9 min (45 k-points, 24 steps) on 16 vCPUs (AMD EPYC).", "PBEsol+U single point with band energies, 2 runs (14 atoms, 192 k-points, spin-polarised): 36 s (bands at 28 k-points) and 57 s (bands at 100 k-points) on 16 vCPUs (AMD EPYC).", "PBEsol+U DFPT permittivity and Born charges with their ground state (14 atoms, 60 k-points, 144-point k-mesh for the field's response in a reduced basis, 240-point k-mesh for the sum of the electric susceptibility, spin-polarised): 3.8 min on 16 vCPUs (AMD EPYC).", "r²SCAN+U single point, with its SCF unconverged, 2 runs (70 atoms, 18 k-points, spin-polarised): 16 to 17 min each on 16 vCPUs (AMD EPYC).", "Together these used 714 vCPU-hours."]}}